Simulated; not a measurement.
{"formula": "Nb3TeBr4Cl3", "space_group": "P3m1", "property": "effective masses", "method": {"name": "r²SCAN+rVV10 without spin–orbit coupling or phonons, as the bare bands' conductivity masses, averaged over each edge's carriers at 300 K", "program": "The DFT code and BoltzTraP2 26.3.1"}, "notes": ["A carrier's mass is the harmonic mean over directions.", "The distance to the next band is the least at one k-point, among the states within 0.1 eV of the edge."], "caution": "Some of these results are doubtful; see the notes after them.", "structure": {"cell": {"a": 7.103, "c": 6.597}, "sites": [["Nb", "3d", 0.1362, 0.8638, 0], ["Te", "1a", 0, 0, 0.3199], ["Br", "1b", "1/3", "2/3", 0.7745], ["Br", "3d", 0.5013, 0.4987, 0.2148], ["Cl", "3d", 0.8358, 0.1642, 0.7657]], "relaxed_in": "r²SCAN+rVV10", "starting_structure": "a calculated one, made by putting other elements into a structure from the Materials Project or the Crystallography Open Database and relaxing it with the learned potential PET-OMat"}, "values": {"electron_mass_mₑ": 2.9, "electron_masses_by_direction_mₑ": {"in the ab plane": 6.4, "along c": 1.4}, "electron_density_of_states_mass_mₑ": 5.5, "effective_density_of_conduction_states_at_300_K_per_cm3": 3.2e+20, "conduction_bottom_at": "M", "distance_to_the_next_conduction_band_eV": 0.63, "hole_mass_mₑ": 9.1, "hole_masses_by_direction_mₑ": {"in the ab plane": 9.7, "along c": 8.1}, "hole_density_of_states_mass_mₑ": 11, "effective_density_of_valence_states_at_300_K_per_cm3": 9.3e+20, "valence_top_at": "M", "distance_to_the_next_valence_band_eV": 0.0}, "ground_state": {"method": "r²SCAN+rVV10", "program": "dft", "energy_above_hull_meV_per_atom": 2, "magnetic_order": "none"}, "notes_on_the_results": {"notes": ["The gap of these bands, 0.92 eV, is well under HSE06's with spin–orbit coupling, 1.58, so their edges may be other states than the real ones, or have other shapes.", "The remaining notes are on the crystal's structure and ground state.", "At its size, the gap in r²SCAN+rVV10 is typically 20 to 40% too narrow, by our tests, and can be under half the real one."], "on_the_method": {"known_error": "We have no test on bands as narrow as its holes', whose masses depend strongly on the functional, and whose real carriers often hop as small polarons."}}, "run_times": {"this_property": ["r²SCAN+rVV10 single point with band energies (11 atoms, 5×5×5 k-mesh, bands at 27 k-points): 29 s on 4 vCPUs (Intel Xeon).", "r²SCAN+rVV10 single point with band energies, 4 runs (11 atoms, 5×5×5 k-mesh): from 8 s (bands at 194 k-points) to 42 s (bands at 320 k-points) on 16 vCPUs, summing to 87 s.", "BoltzTraP2, band interpolation and Boltzmann transport (11 atoms, 3 bands, 345 irreducible k-points): 4 s on 4 vCPUs (Intel Xeon).", "Together these used 25 vCPU-minutes."]}}